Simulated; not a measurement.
{"formula": "Sc5Pd4Cu", "space_group": "P4/mmm", "property": "relaxed structure and formation energy", "method": {"name": "r²SCAN", "program": "dft", "known_error": "On alloys and other crystals with few anions or none in our tests, it missed measured formation enthalpies by 0.05 eV per atom and volumes by 1.5% on average. Its competing phases and elements may have used any of our builds. Put on one zero, their energies agreed within 0.13 meV per atom in nine of ten, but about one magnetic run in fifty ended in another state."}, "notes": ["A learned potential took the relaxation's first steps, and DFT finished it. No distortion of lower symmetry was looked for, except any that an order of spins or orbitals brings, so the crystal may be unstable against one.", "The hull is built from a list of measured and predicted phases of these elements, in the same method. Most of those were relaxed by a learned potential and then loosely by DFT, which in a few left the potential's cell as it was.", "In our tests the cohesive energies of 22 transition metals missed by 0.4 eV per atom on average, and a compound carries its elements' errors in proportion.", "The states at the Fermi level are averaged over about 0.1 eV.", "A label such as Sc1 counts that element's sites, in the structure's order.", "The formation energy is relative to hcp Sc (ferromagnetic in r²SCAN, unlike the real metal; the moments lower that metal by about 40 meV per Sc atom), fcc Pd (ferromagnetic in r²SCAN, unlike the real metal; the moments lower that metal by about 10 meV per Pd atom) and fcc Cu.", "Our list of phases has no other structure of this formula, so none was compared."], "values": {"formation_energy_eV_per_atom": -0.781, "energy_above_hull_meV_per_atom": 0, "cohesive_energy_eV_per_atom": 4.82, "band_gap_eV": 0.0, "states_at_fermi_level_per_eV_per_atom": 0.63, "unenhanced_sommerfeld_coefficient_mJ_per_K2_per_mol_of_atoms": 1.48, "density_g_per_cm3": 6.7, "volume_Å3_per_atom": 17.69, "magnetic_order": "none", "dimensions_of_bonding": 3, "is_polar": false, "nearest_neighbours_Å": {"Sc–Cu": 2.82, "Sc–Pd": 2.84}, "neighbours": {"Sc1": "8 Pd at 2.85 Å and 6 Sc (2 at 3.28 and 4 at 3.30 Å)", "Sc2": "8 Pd (4 at 2.84 and 4 at 2.85 Å) and 6 Sc (2 at 3.28 and 4 at 3.30 Å)", "Sc3": "4 Cu at 2.82 Å, 4 Pd at 2.86 Å and 6 Sc (1 at 3.17, 1 at 3.28 and 4 at 3.30 Å)", "Pd1": "8 Sc at 2.85 Å and 6 Pd (2 at 3.27 and 4 at 3.30 Å)", "Pd2": "8 Sc (4 at 2.84 and 4 at 2.86 Å), 1 Cu at 3.24 Å and 5 Pd (1 at 3.27 and 4 at 3.30 Å)", "Cu": "8 Sc at 2.82 Å, 2 Pd at 3.24 Å and 4 Cu at 3.30 Å"}, "lowest_mixture_of_other_formulas": [{"formula": "Sc4Pd3Cu", "space_group": "P4/mmm", "share_of_atoms": 0.8, "formation_energy_eV_per_atom": -0.749, "structure_is_from": "Alexandria"}, {"formula": "ScPd", "space_group": "Pm-3m", "share_of_atoms": 0.2, "formation_energy_eV_per_atom": -0.908, "structure_is_from": "the Materials Project"}], "energy_above_that_mixture_meV_per_atom": -1}, "structure": {"cell": {"a": 3.296, "c": 16.287}, "sites": [["Sc", "1a", 0, 0, 0], ["Sc", "2g", 0, 0, 0.2013], ["Sc", "2g", 0, 0, 0.4027], ["Pd", "2h", 0.5, 0.5, 0.1004], ["Pd", "2h", 0.5, 0.5, 0.3011], ["Cu", "1d", 0.5, 0.5, 0.5]], "relaxed_in": "r²SCAN", "before_relaxation": {"source": "a calculated one from the Alexandria database", "space_group": "P4/mmm", "cell": {"a": 3.273, "c": 16.839}, "sites": [["Sc", "1a", 0, 0, 0], ["Sc", "2g", 0, 0, 0.2016], ["Sc", "2g", 0, 0, 0.403], ["Pd", "2h", 0.5, 0.5, 0.1011], ["Pd", "2h", 0.5, 0.5, 0.3024], ["Cu", "1d", 0.5, 0.5, 0.5]]}}, "notes_on_the_results": {"notes": ["The relaxed crystal is itself among the listed phases, one from Alexandria.", "No lower state came from starting with parallel spins."]}, "run_times": {"relaxation_and_ground_state": ["The learned potential PET-MAD, first guess at the structure, which DFT may not use (10 atoms): 17 s on 4 vCPUs (Intel Xeon).", "r²SCAN single point, 5 runs (10 atoms): from 10 s (256 k-points, light settings) to 19 s (256 k-points, spin-polarised, light settings) on 4 vCPUs (AMD EPYC), summing to 78 s.", "r²SCAN relaxation, 2 runs (10 atoms): 8 s (256 k-points, 5 steps) and 15 s (484 k-points, 4 steps) on 16 vCPUs (AMD EPYC).", "r²SCAN single point with band energies (10 atoms, 288 k-points, bands at 141 k-points): 15 s on 16 vCPUs (AMD EPYC).", "Together these used 16 vCPU-minutes."]}}